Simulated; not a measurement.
{"material": "amorphous La₀.₈Al₀.₂O₁.₅ on GaN", "family": "amorphous insulators on GaN and silicon carbide", "design": {"channel": "GaN", "host": "La", "guest": "Al", "share": 0.2, "nitrogen": 0}, "what": "one cell of amorphous La₀.₈Al₀.₂O₁.₅", "formula": "Al8La32O60", "method": "Quenched from the melt with the learned potential PET-MAD, which also gave the vibrations, and relaxed with its cell in r²SCAN (our DFT code). The gap with vibrations is from one snapshot, so its difference from the gap at rest is noisy. A gap is at Γ. It passes over one filled level for every 20 anions, and up to as many empty ones that are spread over fewer than ten atoms. The optical permittivity is from r²SCAN in VASP.", "check_against_measurements": {"summary": "Barriers for holes were compared with 18 photoemission values from three groups, mostly of simple oxides on GaN. A change of insulator within one group's values was 0.63 eV off, against 1.03 eV for predicting no change, but among the metal oxides alone it was hardly better than predicting no change. Barriers for electrons failed the same check (1.6 eV off, no better than no change), and oxynitrides, the interface's own dipole and the other properties are unchecked.", "properties": {"barrier for holes": {"bar": "missed, with an error in a change of 0.63 eV, where 0.5 was allowed and predicting no change gives 1.03", "least_change_taken_as_resolved": "0.65 eV"}}, "failed": {"barrier for electrons": "an error in a change of 1.63 eV, against a bar of 0.50 and 1.60 for predicting no change"}}, "known_limit": "Against 12 measured cases on GaN and SiC, ten of this method's conduction edges were within about 0.8 eV, as often high as low. MgO's was about 3 eV too low, and that of an oxide of Al and Ti 1.5 eV too high. So a change in the barrier for electrons between insulators was no better than predicting none.", "caveats": ["By our own rule, a cell is partly crystallised if its cations' strongest Bragg peak is over half a perfect crystal's. Glassy ones have 0.15 to 0.4 of it, and some lie between.", "The hybrid's gaps of these glasses can miss those of real films by about 2 eV either way. Silica's is 9.9 eV against a measured 8.9 (Afanas'ev and Stesmans, 2000), and MgO's barriers on GaN are 2.3 eV for holes and 0.1 for electrons, against a measured 1.2 and 2.8 (Supardan and colleagues, 2019)."], "quench_ps": 13.8, "partly_crystallised": false, "density_g_cm3": 5.67, "optical_permittivity_zz": 4.004, "gap_ev": {"r2scan": 4.131, "hse06": 5.152, "dielectric_dependent_pbe0": 5.888, "dielectric_dependent_pbe0_with_vibrations": 5.699}, "cations": {"Al": {"anions_around": 4.125, "median_bond_angstrom": 1.766}, "La": {"anions_around": 6.469, "median_bond_angstrom": 2.479}}, "largest_force_left_ev_angstrom": 0.052, "structure_from_learned_potential": {"lattice_angstrom": [[11.823, 0.0, 0.0], [0.0, 11.823, 0.0], [0.0, 0.0, 11.823]], "sites_fractional": [["Al", 0.1023, 0.4112, 0.7327], ["O", 0.534, 0.4974, 0.0454], ["O", 0.696, 0.6344, 0.8241], ["La", 0.6352, 0.4316, 0.8472], ["La", 0.8689, 0.8807, 0.1205], ["La", 0.6038, 0.33, 0.1376], ["La", 0.0601, 0.6299, 0.8762], ["La", 0.592, 0.6793, 0.664], ["O", 0.9334, 0.6852, 0.0349], ["O", 0.442, 0.9991, 0.4914], ["O", 0.9098, 0.8647, 0.3187], ["La", 0.7179, 0.6469, 0.0243], ["O", 0.9766, 0.465, 0.4196], ["La", 0.1258, 0.3354, 0.191], ["O", 0.3175, 0.9033, 0.9547], ["La", 0.7246, 0.0779, 0.9674], ["La", 0.3485, 0.0656, 0.0971], ["O", 0.4833, 0.1322, 0.7337], ["Al", 0.4926, 0.1508, 0.8826], ["La", 0.3694, 0.2699, 0.3511], ["O", 0.3189, 0.6742, 0.3032], ["O", 0.2366, 0.9515, 0.7096], ["La", 0.9613, 0.1034, 0.7593], ["O", 0.7333, 0.8078, 0.6062], ["La", 0.3463, 0.5142, 0.6588], ["Al", 0.0246, 0.7862, 0.363], ["O", 0.5462, 0.783, 0.3677], ["O", 0.7333, 0.3434, 0.3111], ["La", 0.746, 0.7844, 0.4093], ["Al", 0.2062, 0.9313, 0.8571], ["Al", 0.5128, 0.2587, 0.6605], ["O", 0.7212, 0.842, 0.9687], ["La", 0.0609, 0.2915, 0.4963], ["O", 0.1474, 0.8626, 0.4021], ["Al", 0.0349, 0.6184, 0.1249], ["La", 0.3537, 0.5378, 0.9777], ["O", 0.1322, 0.0572, 0.8974], ["La", 0.1184, 0.0462, 0.304], ["O", 0.5304, 0.0246, 0.9547], ["O", 0.7194, 0.9981, 0.1724], ["La", 0.2048, 0.2651, 0.9055], ["O", 0.3644, 0.9238, 0.2457], ["O", 0.9217, 0.0046, 0.955], ["O", 0.7531, 0.4544, 0.0187], ["O", 0.1536, 0.9755, 0.1125], ["La", 0.1628, 0.5744, 0.4155], ["La", 0.3572, 0.8174, 0.4371], ["O", 0.3597, 0.1748, 0.9339], ["O", 0.6969, 0.9926, 0.4275], ["O", 0.2027, 0.1499, 0.4634], ["O", 0.0592, 0.6885, 0.253], ["O", 0.6519, 0.234, 0.6139], ["La", 0.6219, 0.4158, 0.4736], ["O", 0.8046, 0.2591, 0.8216], ["O", 0.4371, 0.6139, 0.8008], ["La", 0.8264, 0.835, 0.7853], ["La", 0.4952, 0.8348, 0.9081], ["O", 0.4287, 0.274, 0.5404], ["O", 0.8998, 0.2326, 0.6036], ["O", 0.0047, 0.2171, 0.3226], ["O", 0.2135, 0.3921, 0.3642], ["O", 0.48, 0.3738, 0.7454], ["O", 0.5303, 0.8549, 0.7204], ["O", 0.9604, 0.0496, 0.1688], ["O", 0.9956, 0.7016, 0.4808], ["O", 0.7199, 0.6614, 0.2225], ["La", 0.8419, 0.5004, 0.2881], ["O", 0.2135, 0.4683, 0.8193], ["La", 0.5027, 0.6219, 0.2468], ["Al", 0.0455, 0.0599, 0.0327], ["O", 0.9595, 0.692, 0.721], ["La", 0.8224, 0.148, 0.2729], ["O", 0.1173, 0.4748, 0.601], ["La", 0.2552, 0.7923, 0.1389], ["O", 0.5893, 0.2486, 0.9386], ["O", 0.2611, 0.3807, 0.0566], ["O", 0.4997, 0.5502, 0.5436], ["La", 0.3146, 0.0919, 0.6069], ["O", 0.7504, 0.5754, 0.4581], ["O", 0.9885, 0.4779, 0.1388], ["La", 0.6301, 0.0009, 0.6163], ["O", 0.9815, 0.4505, 0.8081], ["O", 0.4947, 0.1691, 0.2197], ["O", 0.7826, 0.2269, 0.0965], ["O", 0.1664, 0.6273, 0.0528], ["La", 0.8983, 0.3441, 0.9762], ["O", 0.7583, 0.0204, 0.7689], ["O", 0.7444, 0.4313, 0.6605], ["Al", 0.7813, 0.2852, 0.6741], ["O", 0.0527, 0.2179, 0.0303], ["O", 0.1239, 0.2638, 0.7164], ["La", 0.9014, 0.5518, 0.5945], ["O", 0.967, 0.9386, 0.678], ["O", 0.2439, 0.1767, 0.2222], ["O", 0.2614, 0.6802, 0.5574], ["La", 0.5557, 0.9886, 0.2978], ["O", 0.5033, 0.4242, 0.3028], ["O", 0.4271, 0.7091, 0.0733], ["La", 0.1027, 0.8121, 0.6318], ["O", 0.1314, 0.8025, 0.8424]]}, "structure_after_r2scan": {"lattice_angstrom": [[12.026, -0.141, 0.064], [-0.141, 11.785, -0.01], [0.064, -0.01, 11.617]], "sites_fractional": [["Al", 0.1102, 0.405, 0.7337], ["O", 0.5361, 0.4771, 0.012], ["O", 0.6856, 0.6262, 0.827], ["La", 0.6478, 0.4221, 0.8467], ["La", 0.8654, 0.8642, 0.1192], ["La", 0.6045, 0.3267, 0.1394], ["La", 0.0624, 0.6277, 0.874], ["La", 0.597, 0.6744, 0.6542], ["O", 0.9539, 0.6931, 0.034], ["O", 0.4383, 0.012, 0.4932], ["O", 0.9225, 0.8718, 0.3218], ["La", 0.6639, 0.6485, 0.0336], ["O", 0.9763, 0.466, 0.4057], ["La", 0.12, 0.3371, 0.1959], ["O", 0.3103, 0.8969, 0.9549], ["La", 0.7174, 0.0673, 0.9729], ["La", 0.3429, 0.0647, 0.0955], ["O", 0.4828, 0.1394, 0.7314], ["Al", 0.4909, 0.1479, 0.8827], ["La", 0.3644, 0.2676, 0.349], ["O", 0.3205, 0.6784, 0.3158], ["O", 0.2424, 0.9507, 0.7077], ["La", 0.9573, 0.1048, 0.7648], ["O", 0.7367, 0.8057, 0.6099], ["La", 0.3483, 0.5246, 0.6531], ["Al", 0.0317, 0.7898, 0.3621], ["O", 0.5471, 0.7933, 0.3926], ["O", 0.7323, 0.3456, 0.3152], ["La", 0.7547, 0.7982, 0.4094], ["Al", 0.203, 0.9301, 0.8565], ["Al", 0.5188, 0.2626, 0.6551], ["O", 0.7174, 0.8347, 0.9697], ["La", 0.059, 0.2912, 0.4957], ["O", 0.1514, 0.8664, 0.409], ["Al", 0.0473, 0.6223, 0.1232], ["La", 0.3566, 0.5333, 0.9765], ["O", 0.1316, 0.0547, 0.8995], ["La", 0.1117, 0.0435, 0.3032], ["O", 0.523, 0.0179, 0.948], ["O", 0.7162, 0.9898, 0.1758], ["La", 0.1992, 0.2618, 0.9102], ["O", 0.3689, 0.9249, 0.2472], ["O", 0.9193, 0.9956, 0.9514], ["O", 0.7559, 0.4665, 0.0647], ["O", 0.1494, 0.9698, 0.115], ["La", 0.1605, 0.5767, 0.4157], ["La", 0.3555, 0.8313, 0.459], ["O", 0.3589, 0.1776, 0.9291], ["O", 0.7022, 0.0009, 0.4278], ["O", 0.2027, 0.1542, 0.4627], ["O", 0.0733, 0.6951, 0.2519], ["O", 0.6554, 0.2319, 0.6097], ["La", 0.627, 0.4107, 0.4727], ["O", 0.8039, 0.2649, 0.8218], ["O", 0.4251, 0.6293, 0.7956], ["La", 0.8276, 0.8316, 0.7917], ["La", 0.4763, 0.8289, 0.8904], ["O", 0.4321, 0.2776, 0.5374], ["O", 0.9014, 0.2264, 0.6035], ["O", 0.0019, 0.2109, 0.3241], ["O", 0.2156, 0.3961, 0.3655], ["O", 0.507, 0.3948, 0.7214], ["O", 0.5223, 0.8469, 0.6985], ["O", 0.9556, 0.0437, 0.167], ["O", 0.9951, 0.7035, 0.478], ["O", 0.7372, 0.6897, 0.2188], ["La", 0.8362, 0.5099, 0.2706], ["O", 0.2285, 0.4594, 0.8105], ["La", 0.4976, 0.6211, 0.3026], ["Al", 0.0398, 0.0539, 0.0336], ["O", 0.9556, 0.6858, 0.7224], ["La", 0.8215, 0.1383, 0.2774], ["O", 0.1044, 0.4757, 0.6033], ["La", 0.2651, 0.788, 0.1458], ["O", 0.5918, 0.2407, 0.9382], ["O", 0.2539, 0.3818, 0.0577], ["O", 0.4939, 0.5648, 0.5117], ["La", 0.3081, 0.1071, 0.6143], ["O", 0.7435, 0.58, 0.45], ["O", 0.9962, 0.482, 0.1363], ["La", 0.628, 0.0014, 0.6174], ["O", 0.0029, 0.4305, 0.832], ["O", 0.489, 0.1653, 0.2173], ["O", 0.7771, 0.2207, 0.0998], ["O", 0.1779, 0.6275, 0.0502], ["La", 0.8922, 0.3473, 0.9892], ["O", 0.7547, 0.0175, 0.7711], ["O", 0.7566, 0.4276, 0.6502], ["Al", 0.7847, 0.2815, 0.6702], ["O", 0.0424, 0.2152, 0.0287], ["O", 0.1331, 0.2584, 0.7083], ["La", 0.901, 0.5525, 0.5822], ["O", 0.967, 0.9422, 0.6787], ["O", 0.2375, 0.1778, 0.2161], ["O", 0.2546, 0.6816, 0.5649], ["La", 0.5524, 0.9905, 0.3001], ["O", 0.506, 0.4199, 0.3003], ["O", 0.4471, 0.7023, 0.0701], ["La", 0.0976, 0.8145, 0.6323], ["O", 0.1264, 0.8036, 0.8372]]}, "run_times": ["r²SCAN and HSE06 on the channel's crystal in our DFT code (4 atoms): 11 s on 16 vCPUs (Intel Xeon).", "melt, quench and vibrations of the glass with PET-MAD, 6 runs (100 atoms): 1,351 to 2,062 s each on 4 vCPUs (AMD EPYC).", "r²SCAN relaxation of the glass in our DFT code, 6 runs (100 atoms): 191 to 629 s each on 16 vCPUs (AMD EPYC, Intel Xeon).", "levels of the glass in our DFT code, once with HSE06 and twice with dielectric-dependent PBE0, 6 runs (100 atoms): 270 to 634 s each on 16 vCPUs (AMD EPYC, Intel Xeon).", "melt and quench of the insulator on the channel with PET-MAD, 10 runs (277 atoms): 953 to 3,309 s each on 16 vCPUs (AMD EPYC, Intel Xeon).", "r²SCAN relaxation of the stack in our DFT code, 10 runs (367 atoms): 498 to 1,137 s each on 16 vCPUs (AMD EPYC, Intel Xeon)."]}